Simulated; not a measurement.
{"formula": "Nb2Be17", "space_group": "R-3m", "property": "electric field gradients and quadrupole couplings", "method": {"name": "r²SCAN", "program": "dft", "known_error": "In our tests on 74 crystals, 83 quadrupole couplings of various elements lay typically 10% from the measured ones, and within 25% four times in five, though small ones can be far off."}, "notes": ["The gradients are for atoms at rest. Vzz is the tensor's principal value of largest size. A coupling is the size of eQVzz/h, for the isotope's tabulated quadrupole moment Q (Stone, IAEA, INDC(NDS)-0833, 2021). A site's number counts its element's sites in the structure's order."], "caution": "Some of these results are doubtful; see the notes after them.", "values": {"sites": {"Nb": {"Vzz_1e21_V_per_m2": 0.53, "asymmetry": 0.0, "Vzz_axis": "along c (towards a neighbouring Be)", "isotope": "93Nb", "quadrupole_coupling_size_MHz": 4.13, "highest_NQR_line_MHz": 0.689}, "Be1": {"Vzz_1e21_V_per_m2": -0.19, "asymmetry": 0.0, "isotope": "9Be", "quadrupole_coupling_size_MHz": 0.24, "highest_NQR_line_MHz": 0.12}, "Be2": {"Vzz_1e21_V_per_m2": 0.14, "asymmetry": 0.11, "isotope": "9Be", "quadrupole_coupling_size_MHz": 0.179, "highest_NQR_line_MHz": 0.089}, "Be3": {"Vzz_1e21_V_per_m2": 0.25, "asymmetry": 0.96, "isotope": "9Be", "quadrupole_coupling_size_MHz": 0.317, "highest_NQR_line_MHz": 0.182}, "Be4": {"Vzz_1e21_V_per_m2": 0.1, "asymmetry": 0.48, "isotope": "9Be", "quadrupole_coupling_size_MHz": 0.128, "highest_NQR_line_MHz": 0.067}}}, "structure": {"cell": {"a": 7.368, "c": 10.727}, "sites": [["Nb", "6c", 0, 0, 0.34], ["Be", "6c", 0, 0, 0.0989], ["Be", "9d", 0.5, 0, 0.5], ["Be", "18f", 0.2943, 0, 0], ["Be", "18h", 0.1641, 0.8359, 0.489]], "relaxed_in": "r²SCAN", "starting_structure": "a calculated one from the Materials Project"}, "ground_state": {"method": "r²SCAN", "program": "dft", "energy_above_hull_meV_per_atom": 0, "magnetic_order": "none"}, "notes_on_the_results": {"notes": ["At Nb, a coarser mesh of k-points changes the gradient by 8%.", "By Löwdin's projections, Nb's d orbitals hold 4.11 electrons, and dxy + dx²−y² − (dxz + dyz)/2 − dz² is +0.03, with z along the axis of Vzz. These counts move charge from anions to cations, so they compare only between sites with like neighbours, and to about 0.03 electron. A positive imbalance makes Vzz more positive, but uneven p orbitals, which aren't counted, often outweigh it.", "At Be1, Be2, Be3 and Be4, a coarser mesh of k-points may change the gradient by up to a quarter, or by 0.04 × 10²¹ V/m² where it is small.", "Where the asymmetry is near 1, Vzz's sign and axis say little."]}, "run_times": {"this_property": ["r²SCAN single point with electric field gradients, 2 runs (19 atoms): 5 s (1,372 k-points) and 5 s (9×9×9 k-mesh) on 16 vCPUs (AMD EPYC).", "r²SCAN single point (19 atoms, 9×9×9 k-mesh): 6 s on 16 vCPUs (AMD EPYC).", "Together these used 4.3 vCPU-minutes."]}}